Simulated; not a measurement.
{"formula": "SrY2O4", "space_group": "Cmcm", "property": "point defect", "of": {"defect": "interstitial O"}, "method": {"name": "HSE06 supercell at one k-point, with the atoms held where r²SCAN left them after a search in PBEsol, and corrected for its size", "program": "VASP 6.6.1, with our DFT code for the band gap and the permittivities, and pydefect 0.10.1 for the correction"}, "notes": ["Charges from +2 to −2 were calculated, in a supercell of 70 atoms whose images lie 10.1 Å apart. There, at one mean-value k-point, away from Γ, VASP relaxed 16 defect structures with PBEsol, and then, with r²SCAN, the best at each charge that the defect held. A relaxation stops, often at its first step in the second functional, once it is predicted to gain under 4 meV more in the first or 8 meV in the second, and that gain is counted. One that runs out of steps may have up to 50 meV left. The size correction (after Kumagai and Oba) uses a static permittivity of 16.2 to 19.2 by axis.", "Each charge's spin was chosen at a k-point that splits degenerate levels, and in PBEsol unless another came close there, so a higher one may be the true one. Only its likeliest places were calculated, so a lower one may have been missed. Only the nearest neighbours are listed, so longer bonds may be left out.", "The remaining notes are on the crystal's structure and ground state.", "The gap in r²SCAN is typically 20 to 30% too narrow, by our tests."], "caution": "Some of these results are doubtful; see the notes after them.", "structure": {"cell": {"a": 3.363, "b": 11.15, "c": 11.096}, "sites": [["Sr", "4c", 0, 0.1128, 0.25], ["Y", "8f", 0, 0.3669, 0.0727], ["O", "4a", 0, 0, 0], ["O", "4c", 0, 0.4545, 0.25], ["O", "8f", 0, 0.2645, 0.6087]], "relaxed_in": "r²SCAN", "starting_structure": "a calculated one from the Alexandria database"}, "values": {"host_band_gap_eV": 4.7, "stable_charges": [1, 0, -2], "transition_levels": [{"charges": "+1/0", "above_valence_band_eV": 0.64, "below_conduction_band_eV": 4.06}, {"charges": "0/-2", "above_valence_band_eV": 2.97, "below_conduction_band_eV": 1.73}]}, "ground_state": {"method": "r²SCAN", "program": "our DFT code", "energy_above_hull_meV_per_atom": 32, "magnetic_order": "none"}, "notes_on_the_results": {"notes": ["VASP then ran HSE06 on four of the defect's structures and on the perfect cell, with the atoms held. Those are the states that were stable in r²SCAN or might become so, and the hybrid hasn't tested any other charge. The valence-band top is the perfect cell's highest level, moved by r²SCAN's step from its k-point to the true top, and the gap of 4.7 eV is HSE06's by our DFT code.", "As the Fermi level rises through the gap, the defect's charge goes from +1 to 0, then −2. (+1/0) lies 0.64 eV above the valence-band top and 4.06 eV below the conduction-band bottom. (0/−2) lies 2.97 eV above the valence-band top and 1.73 eV below the conduction-band bottom. It takes more than one electron at once (negative U), and there the charge −1 lies 0.58 eV higher.", "Counting from the valence-band top, the study from r²SCAN's energies, in the same gap, has (+1/0) at 0.93 eV; (0/−2) at 2.94 eV.", "At a charge of −2, it has 2 Y at 2.06 to 2.09 Å, 2 Sr at 2.36 Å and 2 O at 2.40 to 2.45 Å. At a charge of 0, it has 1 O at 1.49 Å. At a charge of +1, with one unpaired electron and 84% of the atoms' spin on three O, it has 1 O at 1.45 Å.", "At a charge of +1, HSE06 leaves a force of 1.7 eV/Å, net of any in the perfect cell, on an atom, so that state might gain up to some tenths of an eV by relaxing.", "HSE06 often makes so wide a gap too narrow, by a few tenths of an eV or, in the widest, by over 2 eV, so levels may lie further from one edge or both than is given, and one just inside the true gap may be missed.", "The remaining notes are on the crystal's structure and ground state.", "The crystal lies 32 meV per atom above another structure of this formula, a measured one (COD 2002282) in space group Pnma."], "on_the_method": {"known_error": "This sort of defect wasn't checked systematically, but donors' levels deeper than 0.1 eV were 0.3 eV from measured ones on average, and anion vacancies' 0.5 eV."}}, "run_times": {"this_property": ["Our DFT code, r²SCAN single point (14 atoms, 48 k-points): 9 s on 4 vCPUs (AMD EPYC).", "Our DFT code, HSE06 single point with band energies (14 atoms, 24 k-points, bands at 1 k-point): 30 s on 16 vCPUs (AMD EPYC).", "Our DFT code, r²SCAN single point with band energies (14 atoms, 96 k-points, bands at 4 k-points): 13 s on 4 vCPUs (AMD EPYC).", "Our DFT code, r²SCAN DFPT Γ-point phonons, permittivity and Born charges with their ground state (14 atoms, 48 k-points, further k-points of its own for the field's response): 28 s on 16 vCPUs (AMD EPYC).", "pydefect, finite-size charge corrections, 18 runs: 2 to 3 s each on 4 vCPUs, summing to 43 s.", "Its runs, timed or not, include those on the perfect crystal, and the semilocal search for the defect's structures."]}}